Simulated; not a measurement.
{"formula": "K2Ni2ZrS4", "space_group": "P-1", "property": "magnetic ground state among collinear orders", "method": {"name": "r²SCAN", "program": "dft", "known_error": "On insulators without a U in our tests, it told rightly whether a magnet has a net moment or is an antiferromagnet in 124 of 135, missed measured ordered moments by 0.4 μB on average, and gave an order to 9 of 22 that really have none. Its competing phases and elements may have used any of our builds. Put on one zero, their energies agreed within 0.13 meV per atom in nine of ten, but about one magnetic run in fifty ended in another state."}, "notes": ["The moments are spins alone, and a site's is that within a sphere whose radius is about 0.4 of its atom's shortest bond.", "r²SCAN's large moments can open a gap in a chalcogenide or pnictide of Fe, Co or Ni that is really a metal, as FeSe is, though a real gap may also be over twice as wide."], "caution": "Some of these results are doubtful; see the notes after them.", "structure": {"cell": {"a": 3.722, "b": 7.144, "c": 7.513, "alpha": 108.2, "beta": 90.53, "gamma": 104.95}, "sites": [["K", "2i", 0.1366, 0.2669, 0.5564], ["Ni", "2i", 0.3452, 0.628, 0.0068], ["Zr", "1a", 0, 0, 0], ["S", "2i", 0.18, 0.3934, 0.1759], ["S", "2i", 0.4775, 0.9555, 0.2242]], "relaxed_in": "r²SCAN", "starting_structure": "a calculated one from the Alexandria database"}, "values": {"magnetic_order": "antiferromagnetic", "kind_of_order_is_decided_in_this_method": true, "net_moment_μB_per_formula_unit": 0.0, "site_moments_μB": {"Ni": [0.82, -0.82]}, "list_of_orders": [{"order": "parallel spins", "energy_meV_per_magnetic_atom": 0}, {"order": "spins opposed in none of the Ni–Ni pairs at 2.58 Å, none at 5.09 Å, none at 7.42 Å and all at 7.45 Å", "energy_meV_per_magnetic_atom": 1.1}, {"order": "spins opposed in none of the Ni–Ni pairs at 2.58 Å, all at 5.09 Å, none at 7.42 Å and all at 7.45 Å", "energy_meV_per_magnetic_atom": 26}, {"order": "spins opposed in none of the Ni–Ni pairs at 2.58 Å, all at 5.09 Å, none at 7.42 Å and none at 7.45 Å", "energy_meV_per_magnetic_atom": 27}, {"order": "the ground state's order (spins opposed in half of the Ni–Ni pairs at 2.58 Å, none at 5.09 Å, none at 7.42 Å and all at 7.45 Å)", "energy_meV_per_magnetic_atom": 28}, {"order": "spins opposed in all of the Ni–Ni pairs at 2.58 Å, none at 5.09 Å, none at 7.42 Å and all at 7.45 Å (0.5 μB on Ni)", "energy_meV_per_magnetic_atom": 86}]}, "ground_state": {"method": "r²SCAN", "program": "dft", "energy_above_hull_meV_per_atom": 23}, "notes_on_the_results": {"notes": ["By their coarse meshes of k-points, the list's energies can be several meV off.", "The crystal's relaxation began in space group C2/m with 9 atoms in the primitive cell, and didn't keep that symmetry.", "Spins are parallel out to 2.38 Å, and opposed in all of the Ni–Ni pairs at 2.72 Å and in all at 3.72 Å. The spins form (1 0 −1) layers 1.1 to 2.3 Å apart, two up and two down.", "This is the lowest state found from 14 collinear starts. The list's distances and energies, per Ni, are from rougher runs with fewer k-points, on the structure to which parallel spins first relaxed. With the two compared states relaxed and with the full k-points, this state lies 4.9 meV per Ni below parallel spins. The list leaves out further states, from +28 up.", "This order ends lower than in the list, after a relaxation that shifts atoms by up to 0.12 Å.", "Parallel spins gain 12.0 meV per Ni by a distortion that changes the crystal's symmetry, to which an opposed order led, and the comparison allows for that."]}}